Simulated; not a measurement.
{"formula": "Na3LiSe2", "space_group": "P-4m2", "property": "Bader charges", "method": {"name": "r²SCAN, with Bader's analysis of the density", "program": "our DFT code", "known_error": "In our tests on over 100 crystals, our DFT code's and VASP's mean charges of an element differed by 0.01 e in the median, and by about 0.3 e at most, in perchlorates, where our DFT code's match a calculation with all the electrons."}, "notes": ["A Bader charge is not an oxidation state: in a salt it's usually smaller, and in an alloy it also counts how the atoms share the space.", "Our own script averages the atoms' charges, and gives any maximum of the density on a bond between two like atoms of a non-metal or metalloid to those atoms.", "The remaining notes are on the crystal's structure and ground state.", "The gap in r²SCAN is typically 20 to 30% too narrow, by our tests."], "structure": {"cell": {"a": 4.68, "c": 6.62}, "sites": [["Na", "1a", 0, 0, 0], ["Na", "1b", 0.5, 0.5, 0], ["Na", "1c", 0.5, 0.5, 0.5], ["Li", "1d", 0, 0, 0.5], ["Se", "2g", 0, 0.5, 0.2626]], "relaxed_in": "r²SCAN", "starting_structure": "a calculated one from the Open Quantum Materials Database"}, "values": {"mean_charges_e": {"Na": 0.82, "Li": 0.9, "Se": -1.68}, "mean_basin_volumes_Å3": {"Na": 10.2, "Li": 4.5, "Se": 54.8}}, "ground_state": {"method": "r²SCAN", "program": "our DFT code", "energy_above_hull_meV_per_atom": 41, "magnetic_order": "none"}, "run_times": {"this_property": ["Our DFT code, r²SCAN single point with Bader charges (6 atoms, 256 k-points): 12 s on 4 vCPUs (Intel Xeon)."]}}